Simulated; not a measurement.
{"formula": "SnNb2O6", "space_group": "C2/c", "property": "Seebeck coefficient against doping and temperature", "of": {"carriers": "holes"}, "method": {"name": "Boltzmann equation at a constant relaxation time, on r²SCAN's bands with spin–orbit coupling", "program": "The DFT code and BoltzTraP2 26.3.1", "known_error": "In our only tests with gaps over 1 eV in r²SCAN, on three oxides and TiCoSb, whose gaps reach 2.2 eV, it fell short of all 14 measured coefficients, typically by a third. Our checks add no k-points between the lines that a note describes, so a value can occasionally be off by several times what they show, above all where many bands cross near an edge, as in a supercell."}, "notes": ["Each mass is that of one parabolic band with as many holes and the same conductivity or Seebeck coefficient.", "The values without an axis are for grains of all orientations side by side. In so low a symmetry the axes are the conductivity's principal ones, which are found anew at each doping and temperature.", "While one sign of carrier conducts, the coefficient depends on how the relaxation time changes with energy, and not on its length. The second set of values has scattering in proportion to the density of states, which in doped crystals missed measurements by more, nearly always falling short, and sometimes had the wrong sign.", "The highest power factor is sought among the dopings of 10¹⁷ to 10²¹ per cm³ that give the coefficient the carriers' own sign, and leave the Fermi level within 0.5 eV of the gap.", "Doping only moves the Fermi level in the static crystal's bands, which is crude at 10²¹ per cm³. Phonon drag and polarons are left out, and whether the crystal can be so doped or so heated isn't calculated.", "The remaining notes are on the crystal's structure and ground state.", "The gap in r²SCAN is typically 20 to 30% too narrow, by our tests."], "structure": {"cell": {"a": 17.168, "b": 4.892, "c": 5.586, "beta": 91.39}, "sites": [["Sn", "4e", 0, 0.2273, 0.25], ["Nb", "8f", 0.1699, 0.2407, 0.6749], ["O", "8f", 0.0729, 0.0804, 0.5929], ["O", "8f", 0.1435, 0.4602, 0.9269], ["O", "8f", 0.2191, 0.0609, 0.3508]], "relaxed_in": "r²SCAN", "starting_structure": "a measured one from the Crystallography Open Database"}, "values": {"net_doping_per_cm3": [1e+18, 1e+19, 1e+20, 1e+21], "seebeck_coefficient_microvolt_per_K": {"300 K": [553, 356, 168, 40], "600 K": [635, 437, 242, 76], "900 K": [682, 483, 287, 106]}, "seebeck_coefficient_with_scattering_by_density_of_states_microvolt_per_K": {"300 K": [515, 318, 132, 6], "600 K": [589, 391, 196, 26], "900 K": [632, 434, 237, 53]}, "seebeck_coefficient_by_axis_microvolt_per_K": {"best conducting": {"300 K": [549, 351, 163, 34], "600 K": [626, 428, 234, 65], "900 K": [670, 471, 275, 93]}, "second": {"300 K": [561, 363, 174, 46], "600 K": [646, 448, 254, 88], "900 K": [697, 499, 302, 118]}, "third": {"300 K": [583, 386, 195, 62], "600 K": [674, 476, 281, 112], "900 K": [725, 527, 330, 146]}}, "conductivity_over_relaxation_time_1e18_per_ohm_m_s": {"300 K": [0.026, 0.26, 2.6, 19], "600 K": [0.023, 0.23, 2.2, 17], "900 K": [0.019, 0.19, 1.8, 14]}, "conductivity_over_relaxation_time_by_axis_1e18_per_ohm_m_s": {"best conducting": {"300 K": [0.059, 0.59, 5.6, 37], "600 K": [0.049, 0.49, 4.7, 32], "900 K": [0.039, 0.38, 3.7, 26]}, "second": {"300 K": [0.015, 0.15, 1.5, 12], "600 K": [0.014, 0.14, 1.4, 11], "900 K": [0.012, 0.12, 1.2, 9.9]}, "third": {"300 K": [0.0053, 0.053, 0.57, 6.7], "600 K": [0.006, 0.06, 0.62, 6.5], "900 K": [0.0061, 0.061, 0.61, 6.0]}}, "undoped_seebeck_coefficient_microvolt_per_K": {"900 K": 560}, "undoped_seebeck_coefficient_with_scattering_by_density_of_states_microvolt_per_K": {"900 K": 989}, "undoped_seebeck_coefficient_by_axis_microvolt_per_K": {"best conducting": {"900 K": 841}, "second": {"900 K": 644}, "third": {"900 K": -320}}, "undoped_conductivity_over_relaxation_time_1e18_per_ohm_m_s": {"900 K": 8.3e-05}, "undoped_conductivity_over_relaxation_time_by_axis_1e18_per_ohm_m_s": {"best conducting": {"900 K": 0.00015}, "second": {"900 K": 5.2e-05}, "third": {"900 K": 5.1e-05}}, "undoped_carriers_of_each_sign_per_cm3": {"900 K": 3300000000000000.0}, "fermi_level_below_the_valence_band_top_eV": {"300 K": [-0.11, -0.04, 0.03, 0.2], "600 K": [-0.26, -0.14, -0.02, 0.18], "900 K": [-0.45, -0.27, -0.08, 0.15]}, "conductivity_mass_in_electron_masses": {"300 K": [1.1, 1.1, 1.1, 1.5], "600 K": [1.2, 1.2, 1.3, 1.7], "900 K": [1.5, 1.5, 1.5, 2.0]}, "seebeck_mass_in_electron_masses": {"300 K": [1.6, 1.6, 1.5, 1.3], "600 K": [1.5, 1.5, 1.5, 1.3], "900 K": [1.4, 1.4, 1.4, 1.3]}, "highest_power_factor_over_relaxation_time_1e10_W_per_m_K2_s": {"300 K": 7.2, "600 K": 15, "900 K": 20}, "doping_at_that_power_factor_per_cm3": {"300 K": 1e+20, "600 K": 3e+20, "900 K": 4e+20}, "seebeck_coefficient_at_that_power_factor_microvolt_per_K": {"300 K": 153, "600 K": 166, "900 K": 177}, "gap_of_these_bands_eV": 1.92}, "ground_state": {"method": "r²SCAN", "program": "dft", "energy_above_hull_meV_per_atom": 0, "magnetic_order": "none"}, "notes_on_the_results": {"notes": ["The bands have a gap of 1.92 eV, against a gap of 1.93 eV without spin–orbit coupling.", "Within 0.3 eV of their top, the valence bands have maxima at the zone-boundary point k = (1, 0, 0) (one valley). Here k is in the reciprocal axes of the conventional cell. Valleys with a barrier of under 15 meV between them count as one. Where two bands cross, the interpolation can make the crossing look like a valley.", "The sums count the calculated bands' states within 1.2 eV of the band edges, with BoltzTraP2's limit on the Fermi function's argument (fd._FD_XMAX) set to 60. For the second set, our script finds the mean squared velocity at each energy in bins of 0.005 meV, on up to eight randomly shifted k-meshes.", "BoltzTraP2 interpolated the bands from 1,171 k-points that symmetry leaves distinct, and misses further points near the edges by about 1 meV. The crystal's lattice planes lie up to 8.6 Å apart, so each k-point near a band edge was put on a line of 16 across the zone, at right angles to those planes. As a check, the sums were repeated with lines of half as many, and with a Fourier series that is smoother from one line to the next, each time with other random shifts. That changes the given tables of Seebeck coefficients and conductivities by 1% or less, with a coefficient's size taken as at least 86 μV/K and at most 500.", "The undoped values hang on the gap, and the coefficient above all on the assumption that electrons and holes have the same relaxation time. At 900 K they hold only for a perfect crystal, since a real one's defects can outnumber so few carriers. At 300 and 600 K so few carriers cross the gap that they aren't given."]}, "run_times": {"this_property": ["r²SCAN+SOC single point with band energies, 6 runs (18 atoms, 36 k-points): from 2.1 min (bands at 164 k-points) to 20 min (bands at 248 k-points) on 16 vCPUs, summing to 55 min.", "BoltzTraP2, band interpolation and Boltzmann transport, 3 runs (18 atoms, 8 bands): from 15 s (593 irreducible k-points) to 21 s (1,171 irreducible k-points) on 4 vCPUs (AMD EPYC), summing to 54 s.", "BoltzTraP2, band interpolation and search for valleys (18 atoms, 8 bands, 185 irreducible k-points): 2 s on 4 vCPUs (Intel Xeon).", "Together these used 15 vCPU-hours."]}}